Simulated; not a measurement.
{"formula": "ScNiSi", "space_group": "Pnma", "property": "Bader charges", "method": {"name": "r²SCAN, with Bader's analysis of the density", "program": "our DFT code", "known_error": "In our tests on over 100 crystals, our DFT code's and VASP's mean charges of an element differed by 0.01 e in the median, and by about 0.3 e at most, in perchlorates, where our DFT code's match a calculation with all the electrons."}, "notes": ["A Bader charge is not an oxidation state: in a salt it's usually smaller, and in an alloy it also counts how the atoms share the space.", "Our own script averages the atoms' charges, and gives any maximum of the density on a bond between two like atoms of a non-metal or metalloid to those atoms.", "Electrons between the atoms, as in an electride, count as an atom's unless the density has a maximum there."], "structure": {"cell": {"a": 6.413, "b": 3.987, "c": 6.909}, "sites": [["Sc", "4c", 0.0075, 0.25, 0.203], ["Ni", "4c", 0.3173, 0.25, 0.9211], ["Si", "4c", 0.199, 0.25, 0.5937]], "relaxed_in": "r²SCAN", "starting_structure": "a calculated one from the Materials Project"}, "values": {"mean_charges_e": {"Sc": 1.59, "Ni": -0.91, "Si": -0.68}, "mean_basin_volumes_Å3": {"Sc": 10.5, "Ni": 15.7, "Si": 17.9}}, "ground_state": {"method": "r²SCAN", "program": "our DFT code", "energy_above_hull_meV_per_atom": 0, "magnetic_order": "none"}, "run_times": {"this_property": ["Our DFT code, r²SCAN single point with Bader charges (12 atoms, 540 k-points): 19 s on 16 vCPUs (AMD EPYC)."]}}